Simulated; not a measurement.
{"about": "The threshold displacement energy is the least kinetic energy that one atom of a crystal has to be given for a defect to be left behind. It decides which ions and electrons damage the crystal in plasma etching, ion implantation and electron microscopy, and it depends strongly on the direction of the kick.", "case": "W, bonded to 6 Se, in WSe2 (2H structure), kicked in one direction (about 3° off the line of one of its bonds, towards that neighbour, 3° from pointing at a bonded neighbour)", "series": ["Displacing W, bonded to 6 Se, in WSe2 (2H structure), as the kick's direction (indexed in hexagonal axes) changes", "Displacing an atom A, bonded to 6 X, in crystals AX2 of the 2H structure, with the kick's direction fixed (about 3° off the line of one of its bonds, towards that neighbour, 3° from pointing at a bonded neighbour), as the crystal changes"], "method": "Born–Oppenheimer molecular dynamics in r²SCAN, in VASP (plane waves to 300 eV, the PAW files W_sv, Se, the Γ point alone, no spin, and Gaussian smearing of 0.1 eV), in a cell of 150 atoms at the lattice constants of r²SCAN+rVV10. One atom of the relaxed crystal is given the kick, and our own velocity Verlet integrator moves the atoms on VASP's forces. Friction on the half of the atoms that lie farthest from the kick stands in for the rest of the crystal. A trajectory ends once every atom is back on a site of its own element, though not necessarily its first one, or once the damage has stopped changing. What is left is then relaxed, and counts as damage if an atom is still out of place and the cell lies over 0.5 eV above the perfect one. The kick is raised in strides of 20%, or more while no atom gets far, and the first stride that leaves damage is halved. Where an atom first went over 1.8 bonds and came back, at under two thirds of the threshold, the kicks 9.5% on either side are tried too. This is the bulk crystal, in which the next layer stops an atom that would leave a monolayer.", "limits": "The nuclei are classical and start at rest, with no thermal or zero-point motion, which would blur the threshold. The electrons stay in their lowest state without spin, so excited states and doping play no part. The cell as a whole is neutral, though a vacancy and an interstitial in it can take opposite charges. Damage counts as lasting if it's still there at the end, however small the barrier to its healing, so much of it may not survive at room temperature. A stronger kick doesn't always leave more damage, and a narrow window of damage can be missed between the kicks that were tried, or below them.", "tests_of_the_method": "The cell's size, the friction and the rules for ending a trajectory were tested without DFT, on 180 thresholds in eight classical models of Si, diamond, SiC, GaN, CdTe, quartz and MgO, against longer runs in cells of about 4,000 atoms with no friction, and with the damage relaxed in both. Of the thresholds for any damage, 60% were the same and 86% within 20%, but 8% differed by over a factor of 1.5, and those for a vacancy and an interstitial did about as well. In the same models a search in steps of 9.5% found a lower window of damage in a tenth of the cases, a median 30% lower. The PAW files' errors at short range are from two free atoms' energy in r²SCAN, in VASP at 400 eV, less that with all electrons, in PySCF. Of 24 relaxed vacancy–interstitial pairs that were drawn at random (in Al2O3, AlN, GaAs, Ge, MgO, Si3N4, SiC, SiGe, SiO2), and run for 0.5 ps at about 250 K, 24 lasted. ", "lab_check": "In crystals of this sort these thresholds haven't been checked against measurements. In oxides, the same method's least thresholds for O came out 60% and 72% under two measured ones.", "crystal_in_r²SCAN": {"name": "WSe2 (2H structure)", "axes_in_which_directions_are_indexed_Å": {"a": [3.305, 0.0, 0.0], "b": [-1.653, 2.863, 0.0], "c": [0.0, 0.0, 13.18]}, "volume_per_atom_Å³": 20.78, "masses_Da": {"W": 183.84, "Se": 78.97}, "shortest_distance_between_the_supercell's_images_Å": 15.8, "the_struck_atom's_bonds_Å": {"Se": [2.53, 2.53, 2.53, 2.53, 2.53, 2.53]}, "note": "The cell, and so its axes and volume, are r²SCAN+rVV10's.", "the_struck_atom's_Bader_charge": 1.09, "mean_Bader_charges": {"W": 1.09, "Se": -0.55}}, "direction": {"name": "about 3° off the line of one of its bonds, towards that neighbour, 3° from pointing at a bonded neighbour", "unit_vector": [-0.683, -0.334, -0.65], "atoms_near_its_line": [{"element": "Se", "ahead_Å": 0.27, "aside_Å": 2.52}, {"element": "Se", "ahead_Å": 0.37, "aside_Å": 2.51}, {"element": "Se", "ahead_Å": 0.44, "aside_Å": 2.49}, {"element": "W", "ahead_Å": 2.26, "aside_Å": 2.42}, {"element": "Se", "ahead_Å": 2.53, "aside_Å": 0.13}, {"element": "Se", "ahead_Å": 4.79, "aside_Å": 2.32}]}, "threshold_displacement_energy_in_r²SCAN": {"for_any_lasting_damage": {"eV": 16.4, "between_eV": [15.7, 17.2]}, "for_a_vacancy_and_an_interstitial": {"eV": 16.4, "between_eV": [15.7, 17.2]}, "about": "Each is the middle of the two kicks that it lies between. The second needs an empty site: one that is left over when as many sites as possible are each given an atom of their own, within 0.8 of their shortest bond, or 0.65 for an atom of another element that has a nearer site. The second is usually sought up to three times the first, or 153 eV. The first also counts switched bonds and swapped atoms, if they cost over 0.5 eV. Either counts damage among any of the crystal's elements, and not only the struck one."}, "kicks_tried_in_r²SCAN": [{"kick_eV": 6.91, "outcome": "no damage: the crystal healed", "farthest_move_of_the_struck_atom_Å": 0.78, "most_kinetic_energy_of_another_atom_eV": 3.1, "fs": 252, "steps": 45, "drift_in_energy_as_percent_of_the_kick": 1.3}, {"kick_eV": 9.95, "outcome": "no damage: the crystal healed", "farthest_move_of_the_struck_atom_Å": 0.95, "most_kinetic_energy_of_another_atom_eV": 4.9, "fs": 285, "steps": 57, "drift_in_energy_as_percent_of_the_kick": -0.6}, {"kick_eV": 11.9, "outcome": "no damage: the crystal healed", "farthest_move_of_the_struck_atom_Å": 1.06, "most_kinetic_energy_of_another_atom_eV": 6.1, "fs": 308, "steps": 66, "drift_in_energy_as_percent_of_the_kick": -0.7}, {"kick_eV": 14.3, "outcome": "no damage: the crystal healed", "farthest_move_of_the_struck_atom_Å": 1.26, "most_kinetic_energy_of_another_atom_eV": 7.6, "fs": 336, "steps": 76, "drift_in_energy_as_percent_of_the_kick": -0.4}, {"kick_eV": 15.7, "outcome": "no damage: the crystal healed", "farthest_move_of_the_struck_atom_Å": 1.42, "most_kinetic_energy_of_another_atom_eV": 8.5, "fs": 361, "steps": 81, "drift_in_energy_as_percent_of_the_kick": -0.8}, {"kick_eV": 17.2, "outcome": "damage (empty sites: 1 Se; atoms between sites or sharing one: 1 Se)", "farthest_move_of_the_struck_atom_Å": 1.64, "most_kinetic_energy_of_another_atom_eV": 9.6, "stored_energy_eV": 6.74, "fs": 845, "steps": 135, "drift_in_energy_as_percent_of_the_kick": -1.6}], "course_of_the_weakest_damaging_kick_in_r²SCAN": {"kick_eV": 17.2, "columns": ["fs", "the struck atom's distance from its site, Å", "its kinetic energy, eV", "the cell's potential energy, eV"], "rows": [[10.64, 0.44, 14.53, 2.57], [13.53, 0.55, 12.77, 4.11], [19.99, 0.76, 7.76, 7.22], [30.05, 0.98, 2.43, 6.35], [41.95, 1.13, 1.04, 6.68], [63.19, 1.32, 0.67, 10.44], [92.72, 1.52, 0.31, 14.18], [141.89, 1.64, 0.04, 14.67], [209.39, 1.34, 0.93, 13.69], [314.12, 0.33, 2.15, 10.26], [469.79, 0.59, 0.16, 11.44], [709.79, 0.22, 0.05, 9.92]], "highest_potential_energy": {"eV": 15.08, "as_percent_of_the_kick": 88, "fs": 111.9, "the_struck_atom's_distance_from_its_site_Å": 1.6}, "most_kinetic_energy_of_another_atom": {"element": "Se", "eV": 9.58, "fs": 37.3}, "closest_approaches_Å": {"Se–Se": 2.12, "Se–W": 1.9, "W–W": 2.49}, "error_of_the_PAW_files_for_two_free_atoms_that_close_as_percent_of_the_kick": {"Se–Se": -0.1, "Se–W": -0.1}}, "what_it_leaves_in_r²SCAN": {"kick_eV": 17.2, "the_struck_atom_ends": "on its own site, 0.2 Å from its start", "empty_sites": [{"element": "Se", "from_the_struck_atom's_site_Å": 2.53}], "atoms_out_of_place": 1, "those_atoms": [{"atom": "another Se (number 64)", "moved_Å": 3.78, "nearest_site": "Se", "from_that_site_Å": 1.88, "from_the_nearest_empty_site_or_its_periodic_image_Å": 3.78, "neighbours_Å": [["Se", 2.31], ["Se", 2.34]]}], "atoms_that_took_a_like_atom's_site": 0, "stored_energy_eV": 6.74, "stored_as_percent_of_the_kick": 39}, "energies_by_method": {"about": "Single points in VASP, without spin, on the r²SCAN structures from the kick of 17.2 eV, each less the perfect cell's energy in the same method. They show how far the methods agree on the energies behind the threshold, and aren't thresholds themselves.", "potential_energy_of_its_highest_frame": {"r²SCAN": {"eV": 15.08}, "PBEsol": {"eV": 14.23, "percent_over_r²SCAN": -5.6}, "RPBE": {"eV": 14.61, "percent_over_r²SCAN": -3.1}, "HSE06": {"eV": 15.65, "percent_over_r²SCAN": 3.8}, "with_other_settings": {"r²SCAN on four k-points": {"eV": 15.05, "percent_over_r²SCAN": -0.2}}, "the_methods_agree_on_its_sign": true}, "energy_stored_in_the_relaxed_damage": {"r²SCAN": {"eV": 6.74}, "PBEsol": {"eV": 6.16, "percent_over_r²SCAN": -8.6}, "RPBE": {"eV": 6.55, "percent_over_r²SCAN": -2.8}, "HSE06": {"eV": 6.8, "percent_over_r²SCAN": 0.8}, "with_other_settings": {"r²SCAN on four k-points": {"eV": 6.76, "percent_over_r²SCAN": 0.3}}, "the_methods_agree_on_its_sign": true}, "spin": "In r²SCAN, a start from parallel moments on the atoms around the damage finds no lower state with spin."}, "projectiles_from_r²SCAN's_threshold_for_any_damage": {"about": "The least energy with which each could hand a free atom of this element 16.4 eV, in one head-on collision. These aren't a real ion's thresholds: it loses energy on its way in and pushes on several atoms at once, but in a compound can hand on more by way of another element's atom.", "ions_eV": {"H": 756.0, "He": 197.0, "B": 78.2, "F": 48.3, "Ar": 28.0, "As": 19.9, "Xe": 16.9}, "electron_keV": 779.0}, "structures": {"about": "Lengths are in Å, positions are Cartesian, and atoms are counted from 0.", "primitive_cell": {"symbols": ["W", "W", "Se", "Se", "Se", "Se"], "cell": [[3.3054, 0.0, 0.0], [-1.6527, 2.8625, 0.0], [0.0, 0.0, 13.1797]], "positions": [[0.0, 1.9084, 3.2949], [1.6527, 0.9542, 9.8848], [0.0, 1.9084, 8.2177], [1.6527, 0.9542, 4.962], [1.6527, 0.9542, 1.6278], [0.0, 1.9084, 11.5519]]}, "struck_atom_of_the_primitive_cell": 0, "supercell_in_primitive_vectors": [[3, 2, -1], [2, 3, 1], [5, 0, 0]], "struck_atom_of_the_supercell": {"number": 0, "starts_at": [0.0, 1.909, 3.295]}, "supercell_after_the_kick_of_17.2_eV": {"symbols": ["W", "W", "Se", "Se", "Se", "Se", "W", "W", "Se", "Se", "Se", "Se", "W", "W", "Se", "Se", "Se", "Se", "W", "W", "Se", "Se", "Se", "Se", "W", "W", "Se", "Se", "Se", "Se", "W", "W", "Se", "Se", "Se", "Se", "W", "W", "Se", "Se", "Se", "Se", "W", "W", "Se", "Se", "Se", "Se", "W", "W", "Se", "Se", "Se", "Se", "W", "W", "Se", "Se", "Se", "Se", "W", "W", "Se", "Se", "Se", "Se", "W", "W", "Se", "Se", "Se", "Se", "W", "W", "Se", "Se", "Se", "Se", "W", "W", "Se", "Se", "Se", "Se", "W", "W", "Se", "Se", "Se", "Se", "W", "W", "Se", "Se", "Se", "Se", "W", "W", "Se", "Se", "Se", "Se", "W", "W", "Se", "Se", "Se", "Se", "W", "W", "Se", "Se", "Se", "Se", "W", "W", "Se", "Se", "Se", "Se", "W", "W", "Se", "Se", "Se", "Se", "W", "W", "Se", "Se", "Se", "Se", "W", "W", "Se", "Se", "Se", "Se", "W", "W", "Se", "Se", "Se", "Se", "W", "W", "Se", "Se", "Se", "Se"], "cell": [[6.6108, 5.7251, -13.1797], [1.6527, 8.5876, 13.1797], [16.5269, 0.0, 0.0]], "positions": [[-0.12, 1.86, 3.45], [1.67, 0.94, 9.87], [0.02, 1.85, 8.18], [1.65, 1.01, 5.03], [1.52, 0.97, 1.71], [0.01, 1.93, 11.51], [3.28, 1.93, 3.31], [4.96, 0.94, 9.88], [3.32, 1.89, 8.2], [4.94, 0.98, 4.98], [4.94, 0.97, 1.65], [3.31, 1.91, 11.54], [1.64, 4.77, 3.3], [3.32, 3.8, 9.85], [1.7, 4.73, 8.14], [3.3, 3.84, 4.96], [3.29, 3.82, 1.63], [1.64, 4.78, 11.46], [6.6, 1.93, 3.32], [8.26, 0.94, 9.89], [6.62, 1.9, 8.22], [8.23, 1.0, 5.04], [8.31, 0.96, 1.72], [6.61, 1.9, 11.55], [4.95, 4.79, 3.29], [6.61, 3.8, 9.87], [4.98, 4.75, 8.2], [6.6, 3.85, 4.96], [6.61, 3.82, 1.64], [4.96, 4.76, 11.53], [3.29, 7.66, 3.33], [4.97, 6.66, 9.86], [3.36, 7.64, 8.16], [4.95, 6.68, 4.97], [4.95, 6.72, 1.65], [3.28, 7.61, 11.5], [9.93, 1.94, 3.42], [11.57, 0.94, 9.88], [9.91, 1.87, 8.21], [11.57, 1.06, 5.17], [11.66, 0.94, 1.86], [9.92, 1.92, 11.54], [8.26, 4.79, 3.3], [9.93, 3.8, 9.84], [8.25, 4.75, 8.19], [9.9, 3.88, 5.01], [9.93, 3.79, 1.67], [8.29, 4.77, 11.51], [6.61, 7.66, 3.32], [8.26, 6.68, 9.83], [6.6, 7.63, 8.19], [8.27, 6.69, 4.96], [8.25, 6.7, 1.64], [6.62, 7.61, 11.53], [4.96, 10.45, 3.49], [6.61, 9.53, 9.88], [4.97, 10.5, 8.22], [6.66, 9.51, 5.07], [6.57, 9.61, 1.72], [4.95, 10.47, 11.55], [13.33, 1.86, 3.51], [14.89, 0.94, 9.87], [13.22, 1.85, 8.2], [14.9, 1.04, 5.28], [12.39, -1.39, 0.0], [13.23, 1.95, 11.5], [11.57, 4.77, 3.33], [13.23, 3.81, 9.77], [11.54, 4.69, 8.09], [13.21, 3.85, 5.04], [13.26, 3.69, 1.73], [11.6, 4.8, 11.44], [9.91, 7.65, 3.29], [11.49, 6.62, 9.67], [9.84, 7.64, 8.09], [11.56, 6.7, 4.96], [11.57, 6.67, 1.64], [9.96, 7.61, 11.45], [8.24, 10.55, 3.37], [9.93, 9.53, 9.8], [8.24, 10.5, 8.2], [9.92, 9.55, 4.97], [9.87, 9.6, 1.66], [8.3, 10.46, 11.52], [6.68, 13.54, 3.6], [8.27, 12.4, 9.88], [6.61, 13.34, 8.23], [8.3, 12.41, 5.12], [8.16, 12.55, 1.77], [6.62, 13.36, 11.55], [14.87, 4.75, 3.35], [16.54, 3.79, 9.77], [14.89, 4.68, 8.05], [16.55, 3.83, 5.01], [16.46, 3.71, 1.7], [14.9, 4.8, 11.37], [13.22, 7.64, 3.29], [14.95, 6.63, 9.61], [13.2, 7.63, 8.02], [14.86, 6.69, 4.97], [14.87, 6.65, 1.65], [13.21, 7.63, 11.07], [11.55, 10.52, 3.31], [13.23, 9.62, 9.67], [11.52, 10.54, 8.1], [13.2, 9.55, 4.96], [13.22, 9.57, 1.65], [11.61, 10.45, 11.45], [9.88, 13.4, 3.39], [11.57, 12.39, 9.84], [9.91, 13.36, 8.21], [11.57, 12.42, 4.99], [11.52, 12.45, 1.67], [9.94, 13.34, 11.53], [16.52, 7.64, 3.31], [18.21, 6.67, 9.76], [16.61, 7.64, 8.04], [18.17, 6.67, 4.97], [18.17, 6.69, 1.65], [16.51, 7.59, 11.36], [14.86, 10.52, 3.33], [16.53, 9.52, 9.76], [14.92, 10.54, 8.08], [16.49, 9.53, 5.0], [16.56, 9.59, 1.69], [14.86, 10.44, 11.43], [13.2, 13.38, 3.32], [14.89, 12.39, 9.83], [13.23, 13.37, 8.19], [14.82, 12.41, 5.01], [14.9, 12.44, 1.69], [13.23, 13.32, 11.51], [18.18, 10.52, 3.41], [19.84, 9.52, 9.85], [18.22, 10.51, 8.18], [19.8, 9.5, 5.08], [19.85, 9.62, 1.74], [18.14, 10.45, 11.49], [16.51, 13.38, 3.42], [18.18, 12.39, 9.87], [16.55, 13.37, 8.2], [18.11, 12.4, 5.14], [18.22, 12.48, 1.83], [16.52, 13.33, 11.53], [19.8, 13.43, 3.6], [21.49, 12.39, 9.9], [19.84, 13.34, 8.23], [21.52, 12.41, 5.19], [21.56, 12.5, 2.12], [19.83, 13.35, 11.55]]}}, "run_times": ["r²SCAN+rVV10 relaxation of the crystal's own cell in VASP (6 atoms): 767 s on 16 vCPUs (AMD EPYC).", "r²SCAN relaxation in VASP (150 atoms): 704 s on 32 vCPUs (AMD EPYC).", "a leg of a r²SCAN trajectory in VASP, 6 runs (150 atoms): 2,426 to 5,724 s each on 32 vCPUs (AMD EPYC, Intel Xeon).", "r²SCAN relaxation after a trajectory, in VASP (150 atoms): 468 s on 32 vCPUs (AMD EPYC).", "single points in VASP (r²SCAN, PBEsol, RPBE), 3 runs (150 atoms): 282 to 288 s each on 32 vCPUs (AMD EPYC).", "single point in VASP (r²SCAN), 4 runs (150 atoms): 316 to 978 s each on 32 vCPUs (AMD EPYC, Intel Xeon).", "single points in VASP (r²SCAN, HSE06), 3 runs (150 atoms): 3,324 to 4,280 s each on 32 vCPUs (AMD EPYC, Intel Xeon).", "r²SCAN single point in VASP, with Bader's charges by critic2 (150 atoms): 245 s on 32 vCPUs (AMD EPYC)."]}